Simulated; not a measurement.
{"formula": "C18H10N4O4Zn", "space_group": "P-1", "property": "surface energy and band edges", "of": {"face": "(1 0 -1)", "terminations": ["H (out of NH2), with H (out of CO2H4) at 0.23 Å, C (out of CH) at 0.83 Å, C (out of 4 C) at 0.96 Å, CH3 (out of CO2H4) at 1.70 Å, NH (out of NH2) at 1.94 Å and ZnC2 at 2.39 Å beneath it as cut", "H (out of NH2), with O2H (out of CO2H4) at 0.31 Å, C at 0.52 Å, CH at 0.80 Å, 3 C (out of 4 C) at 0.97 Å, H (out of CH) at 1.18 Å, C at 1.42 Å, CO2H3 (out of CO2H4) at 1.66 Å, NH (out of NH2) at 1.94 Å and ZnC2 at 2.39 Å beneath it as cut"]}, "method": {"name": "r²SCAN+rVV10 on a slab", "program": "dft"}, "notes": ["The cut isn't flat, but goes round some atoms.", "The cut breaks 1.7 Zn–O (1.97 to 2.34 Å) bonds per nm², for the two new faces together.", "The slab's two sides differ, so its energy and stress are their means, and any pair of numbers is in the order of the terminations.", "The slab is bare and stoichiometric. A learned potential (PET-OMat) chose its cut.", "The remaining notes are on the crystal's structure and ground state.", "The gap in r²SCAN+rVV10 is typically 20 to 30% too narrow, by our tests."], "caution": "Some of these results are doubtful; see the notes after them.", "values": {"mean_surface_energy_J_per_m2": null, "ionisation_energy_eV": null, "electron_affinity_eV": null}, "structure": {"cell": {"a": 6.723, "b": 8.158, "c": 14.003, "alpha": 103.33, "beta": 97.67, "gamma": 95.42}, "sites": [["Zn", "2i", 0.1216, 0.5028, 0.403], ["C", "2i", 0.0048, 0.5962, 0.8065], ["C", "2i", 0.024, 0.0834, 0.518], ["C", "2i", 0.0232, 0.2022, 0.4525], ["C", "2i", 0.0392, 0.7175, 0.9868], ["C", "2i", 0.0765, 0.8294, 0.1533], ["C", "2i", 0.099, 0.0929, 0.8607], ["C", "2i", 0.1125, 0.6175, 0.9023], ["C", "2i", 0.1382, 0.2053, 0.0273], ["C", "2i", 0.1786, 0.327, 0.2078], ["C", "2i", 0.2371, 0.4351, 0.736], ["C", "2i", 0.2486, 0.2268, 0.1265], ["C", "2i", 0.2879, 0.5391, 0.9124], ["C", "2i", 0.3504, 0.4461, 0.829], ["C", "2i", 0.3901, 0.7866, 0.4066], ["C", "2i", 0.4222, 0.1492, 0.1462], ["C", "2i", 0.4391, 0.2813, 0.3193], ["C", "2i", 0.4835, 0.8236, 0.7569], ["C", "2i", 0.506, 0.9566, 0.4541], ["O", "2i", 0.0405, 0.8458, 0.6373], ["O", "2i", 0.0969, 0.3593, 0.4978], ["O", "2i", 0.3113, 0.7065, 0.4649], ["O", "2i", 0.3713, 0.733, 0.3151], ["N", "2i", 0.0687, 0.5067, 0.7251], ["N", "2i", 0.1453, 0.7352, 0.0778], ["N", "2i", 0.2062, 0.1094, 0.9495], ["N", "2i", 0.2746, 0.3539, 0.3017], ["H", "2i", 0.0651, 0.1353, 0.5976], ["H", "2i", 0.1483, 0.0153, 0.7966], ["H", "2i", 0.162, 0.8437, 0.2269], ["H", "2i", 0.2849, 0.3684, 0.6684], ["H", "2i", 0.3702, 0.5558, 0.9866], ["H", "2i", 0.3485, 0.8784, 0.7371], ["H", "2i", 0.4035, -0.0118, 0.5919], ["H", "2i", 0.4795, 0.0691, 0.0856], ["H", "2i", 0.4854, 0.3832, 0.8323], ["H", "2i", 0.5119, 0.3054, 0.3962]], "relaxed_in": "r²SCAN+rVV10", "starting_structure": "a measured one from the Crystallography Open Database", "slab": {"atoms": 222, "thickness_A": 19.0, "surface_cell": {"a": 8.16, "b": 14.82, "gamma": 73.2}}}, "ground_state": {"method": "r²SCAN+rVV10", "program": "dft", "energy_above_hull_meV_per_atom": 223, "magnetic_order": "none"}, "notes_on_the_results": {"notes": ["As cut, the slab has an electric field inside, from a polar cut or from charge that passes between its sides, and it wasn't relaxed. Another termination of this face needn't have one. Such a field tilts a slab's levels, and makes its energy depend on its thickness. So its figures are unreliable, and none is given as a value.", "The remaining notes are on the crystal's structure and ground state.", "Its volume ends 8% smaller than in the measured structure from which it began. The calculation leaves out thermal and zero-point expansion."], "on_the_method": {"known_error": "None applies, since it gives no value."}}, "run_times": {"this_property": ["The learned potential PET-OMat, first guess at the structure, which DFT may not use (74 atoms): 39 s on 4 vCPUs (AMD EPYC).", "The learned potential PET-OMat, screening and relaxations of candidate slabs, 8 runs: from 9 s (at most 128 atoms) to 14 min (at most 200 atoms, 8 faces) on 16 vCPUs, summing to 46 min.", "r²SCAN+rVV10 relaxation in a fixed cell, 5 runs (6 k-points, cell with vacuum): from 2.7 min (148 atoms, 18 steps) to 4.4 min (222 atoms, 19 steps) on 16 vCPUs (AMD EPYC), summing to 17 min.", "r²SCAN+rVV10 single point, 17 runs: from 10 s (74 atoms, 24 k-points) to 8.8 min (222 atoms, 28 k-points, cell with vacuum) on 16 vCPUs (AMD EPYC), summing to 31 min.", "r²SCAN+rVV10 single point with band energies, 4 runs: from 9 s (74 atoms, 12 k-points, bands at 1 k-point) to 2.3 min (222 atoms, 6 k-points, bands at 17 k-points, cell with vacuum) on 16 vCPUs (AMD EPYC), summing to 4.5 min.", "HSE06 single point with band energies (74 atoms, 12 k-points, bands at 4 k-points): 36 s on 32 vCPUs (AMD EPYC).", "HSE06 single point, 2 runs (148 atoms, 2 k-points, cell with vacuum): 72 to 95 s each on 16 vCPUs (AMD EPYC).", "Together these used 27 vCPU-hours.", "These runs were for 5 cuts of its faces together."]}}